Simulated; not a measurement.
{"formula": "C17H18O3", "space_group": "P-1", "property": "Bader charges", "method": {"name": "r²SCAN+rVV10, with Bader's analysis of the density", "program": "our DFT code", "known_error": "In our tests on over 100 crystals, our DFT code's and VASP's mean charges of an element differed by 0.01 e in the median, and by about 0.3 e at most, in perchlorates, where our DFT code's match a calculation with all the electrons."}, "notes": ["Sites are numbered by element in the order of the structure's list, and are given only where an element's atoms differ by 0.05 e or more.", "A Bader charge is not an oxidation state: in a salt it's usually smaller, and in an alloy it also counts how the atoms share the space.", "Our own script averages the atoms' charges, and gives any maximum of the density on a bond between two like atoms of a non-metal or metalloid to those atoms.", "The remaining notes are on the crystal's structure and ground state.", "In a crystal of molecules, the gap in r²SCAN+rVV10 was typically 35 to 45% narrower than by G₀W₀ in our tests."], "values": {"mean_charges_e": {"C": 0.16, "H": 0.05, "O": -1.18}, "charges_of_unlike_sites_e": {"C1": -0.06, "C2": 0.01, "C3": 0.02, "C4": -0.06, "C5": -0.07, "C6": 0.44, "C7": 0.0, "C8": 0.08, "C9": -0.01, "C10": 1.57, "C11": -0.04, "C12": 0.48, "C13": -0.04, "C14": -0.02, "C15": -0.06, "C16": -0.05, "C17": 0.45, "H1": 0.03, "H2": 0.08, "H3": 0.11, "H4": 0.03, "H5": 0.03, "H6": 0.01, "H7": 0.01, "H8": 0.07, "H9": 0.03, "H10": 0.07, "H11": 0.04, "H12": 0.14, "H13": 0.03, "H14": 0.06, "H15": 0.01, "H16": 0.06, "H17": 0.03, "H18": 0.05, "O1": -1.11, "O2": -1.24, "O3": -1.17}, "mean_basin_volumes_Å3": {"C": 9.5, "H": 6.5, "O": 15.5}}, "structure": {"cell": {"a": 6.182, "b": 9.144, "c": 11.666, "alpha": 87.42, "beta": 88.63, "gamma": 86.6}, "sites": [["C", "2i", 0.0272, 0.252, 0.4312], ["C", "2i", 0.0224, 0.915, 0.1997], ["C", "2i", 0.0643, 0.8701, 0.3262], ["C", "2i", 0.0695, 0.2607, 0.3137], ["C", "2i", 0.0738, 0.5889, 0.154], ["C", "2i", 0.0915, 0.31, 0.9027], ["C", "2i", 0.1436, 0.1949, 0.6314], ["C", "2i", 0.1672, 0.1731, 0.8364], ["C", "2i", 0.1931, 0.2136, 0.5088], ["C", "2i", 0.2078, 0.6608, 0.9795], ["C", "2i", 0.2481, 0.5719, 0.0853], ["C", "2i", 0.2615, 0.2256, 0.7222], ["C", "2i", 0.2785, 0.2296, 0.2707], ["C", "2i", 0.3323, 0.0824, 0.9091], ["C", "2i", 0.4023, 0.1813, 0.464], ["C", "2i", 0.4444, 0.1893, 0.3464], ["C", "2i", 0.4664, 0.4229, 0.6468], ["H", "2i", 0.0261, 0.9684, 0.8088], ["H", "2i", 0.0617, 0.7112, 0.7451], ["H", "2i", 0.0485, 0.5387, 0.2386], ["H", "2i", 0.1046, 0.963, 0.3758], ["H", "2i", 0.1369, 0.7258, 0.5363], ["H", "2i", 0.1665, 0.8968, 0.1451], ["H", "2i", 0.2013, 0.7886, 0.3332], ["H", "2i", 0.2365, 0.3679, 0.9211], ["H", "2i", 0.2549, 0.042, 0.9884], ["H", "2i", 0.3114, 0.2351, 0.179], ["H", "2i", 0.3087, 0.4746, 0.6231], ["H", "2i", 0.3957, 0.5046, 0.1], ["H", "2i", 0.3981, -0.0119, 0.8626], ["H", "2i", 0.3932, 0.8373, 0.6866], ["H", "2i", 0.4658, 0.1481, 0.9316], ["H", "2i", 0.4385, 0.4984, 0.3124], ["H", "2i", 0.4493, 0.6149, 0.4308], ["H", "2i", 0.4699, 0.856, 0.4775], ["O", "2i", 0.008, 0.7314, 0.9886], ["O", "2i", 0.3208, 0.6752, 0.8937], ["O", "2i", 0.4386, 0.305, 0.7294]], "relaxed_in": "r²SCAN+rVV10", "starting_structure": "a measured one from the Crystallography Open Database"}, "ground_state": {"method": "r²SCAN+rVV10", "program": "our DFT code", "energy_above_hull_meV_per_atom": 191, "magnetic_order": "none"}, "run_times": {"this_property": ["Our DFT code, r²SCAN+rVV10 single point with Bader charges (76 atoms, 64 k-points): 47 s on 16 vCPUs (Intel Xeon)."]}}